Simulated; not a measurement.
{"formula": "Hf2RuRh", "space_group": "Fm-3m", "property": "plasma frequency and Fermi velocity", "method": {"name": "r²SCAN", "program": "The DFT code and BoltzTraP2 26.3.1", "known_error": "In our tests on 28 metals, its plasma frequencies missed the measured ones by 13% in the median and were mostly too high, most of all in the magnets Fe and FeSn, at 1.7 and 2.6 times the measured."}, "notes": ["BoltzTraP2 interpolated the bands from 256 irreducible k-points. The sums over the Fermi surface are at 300 K, without spin–orbit coupling. The plasma frequency is Drude's, unscreened. All electrons are taken to have one mean free path λ, which isn't calculated. Correlations that make electrons heavier are left out."], "values": {"plasma_frequency_eV": 5.34, "rms_fermi_velocity_1e5_m_per_s": 4.95, "resistivity_times_mean_free_path_1e-16_ohm_m2": 9.06}, "structure": {"cell": {"a": 6.481}, "sites": [["Hf", "8c", 0.25, 0.25, 0.25], ["Ru", "4a", 0, 0, 0], ["Rh", "4b", 0.5, 0.5, 0.5]], "relaxed_in": "r²SCAN", "starting_structure": "a calculated one from the Materials Project"}, "ground_state": {"method": "r²SCAN", "program": "dft", "energy_above_hull_meV_per_atom": 54, "magnetic_order": "none"}, "notes_on_the_results": {"notes": ["On their own k-mesh, these sums have 0.76 states per eV and atom at the Fermi level."]}, "run_times": {"this_property": ["r²SCAN single point with band energies, 5 runs (4 atoms, 9×9×9 k-mesh): from 9 s (bands at 47 k-points) to 36 s (bands at 320 k-points) on 4 vCPUs (Intel Xeon), summing to 90 s.", "BoltzTraP2, band interpolation and Boltzmann transport, 3 runs (4 atoms, 4 bands): from 6 s (47 irreducible k-points) to 9 s (256 irreducible k-points) on 4 vCPUs (AMD EPYC), summing to 22 s.", "Together these used 7.5 vCPU-minutes."]}}